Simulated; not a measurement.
{"formula": "LiAc2BiO6", "space_group": "P2_1/c", "property": "spin–orbit splittings at the band edges", "method": {"name": "r²SCAN with spin–orbit coupling", "program": "dft", "known_error": "In our tests on 11 semiconductors with no atom heavier than tellurium, r²SCAN's split-off energies were typically 5% under the measured ones (in Carrier and Wei, arXiv:cond-mat/0403409), while its gaps are usually too narrow, and its spin splittings have had only one test against measurement (Sakano et al., arXiv:1205.3005)."}, "notes": ["The bands, and so the gap, were made self-consistent with spin–orbit coupling, with no atom moved.", "The crystal has an inversion, which with time reversal keeps every level twofold, so no band's spins are split.", "Coordinates of k are in the reciprocal axes of the conventional cell.", "The remaining notes are on the crystal's structure and ground state.", "The gap in r²SCAN is typically 20 to 30% too narrow, by our tests."], "values": {"r²SCAN_gap_without_the_coupling_eV": 2.68, "r²SCAN_gap_with_the_coupling_eV": 2.69, "valence_top_at": "zone-boundary point k = (0.5, 0, 0)", "conduction_bottom_at": "Γ", "valence_spin_splitting_meV": 0, "valence_spin_splitting_coefficient_α_eV_Å": 0, "conduction_spin_splitting_meV": 0, "conduction_spin_splitting_coefficient_α_eV_Å": 0}, "structure": {"cell": {"a": 5.843, "b": 5.945, "c": 10.095, "beta": 125.07}, "sites": [["Li", "2a", 0, 0, 0], ["Bi", "2d", 0.5, 0, 0.5], ["Ac", "4e", 0.2394, 0.0444, 0.749], ["O", "4e", 0.169, 0.2028, 0.4558], ["O", "4e", 0.2518, 0.7141, 0.453], ["O", "4e", 0.3392, 0.0258, 0.2537]], "relaxed_in": "r²SCAN", "starting_structure": "a calculated one from the Alexandria database"}, "ground_state": {"method": "r²SCAN", "program": "dft", "energy_above_hull_meV_per_atom": 0, "magnetic_order": "none"}, "notes_on_the_results": {"notes": ["Without the coupling, neither edge is a threefold level that lies clear of the other bands, so no split-off energy is given."]}, "run_times": {"this_property": ["r²SCAN+SOC single point with band energies (20 atoms, 36 k-points, with a search for the band edges over many further k-points): 14 min on 16 vCPUs (Intel Xeon)."]}}